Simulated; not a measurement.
{"formula": "KAg3ZrS4", "space_group": "P-43m", "property": "electric field gradients and quadrupole couplings", "method": {"name": "r²SCAN+rVV10", "program": "dft", "known_error": "In our tests on 74 crystals, 83 quadrupole couplings of various elements lay typically 10% from the measured ones, and within 25% four times in five, though small ones can be far off."}, "notes": ["The gradients are for atoms at rest. Vzz is the tensor's principal value of largest size. A coupling is the size of eQVzz/h, for the isotope's tabulated quadrupole moment Q (Stone, IAEA, INDC(NDS)-0833, 2021).", "The remaining notes are on the crystal's structure and ground state.", "r²SCAN+rVV10 puts Cu's and Ag's filled d levels too high, so such a compound's gap is typically 0.6 to 1.1 eV too narrow, and can close."], "structure": {"cell": {"a": 6.224}, "sites": [["K", "1a", 0, 0, 0], ["Ag", "3c", 0, 0.5, 0.5], ["Zr", "1b", 0.5, 0.5, 0.5], ["S", "4e", 0.2764, 0.2764, 0.2764]], "relaxed_in": "r²SCAN+rVV10", "starting_structure": "a calculated one from the Open Quantum Materials Database"}, "values": {"sites": {"K": {"Vzz_1e21_V_per_m2": 0.0}, "Ag": {"Vzz_1e21_V_per_m2": -3.61, "asymmetry": 0.0}, "Zr": {"Vzz_1e21_V_per_m2": 0.0}, "S": {"Vzz_1e21_V_per_m2": -5.96, "asymmetry": 0.0, "Vzz_axis": "along ⟨111⟩ (towards a neighbouring Zr)", "isotope": "33S", "quadrupole_coupling_size_MHz": 9.99, "highest_NQR_line_MHz": 5.0}}}, "ground_state": {"method": "r²SCAN+rVV10", "program": "dft", "energy_above_hull_meV_per_atom": 75, "magnetic_order": "none"}, "notes_on_the_results": {"notes": ["Among the atoms of S, Vzz lies along 4 different directions.", "By Löwdin's projections, S's p orbital along the axis of Vzz holds 1.62 electrons, and the two across it 1.63 each on average. These counts move charge from anions to cations, so they compare only between sites with like neighbours, and to about 0.03 electron. In our tests an imbalance of under 0.2 electron followed the gradient poorly."]}, "run_times": {"this_property": ["r²SCAN+rVV10 single point with electric field gradients (9 atoms, 256 k-points): 23 s on 4 vCPUs (Intel Xeon).", "r²SCAN+rVV10 single point (9 atoms, 256 k-points): 30 s on 4 vCPUs (Intel Xeon).", "Together these used 3.5 vCPU-minutes."]}}